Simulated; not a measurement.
{"formula": "NaSrInF6", "space_group": "P-31c", "property": "spin–orbit splittings at the band edges", "method": {"name": "r²SCAN with spin–orbit coupling", "program": "dft", "known_error": "In our tests on 11 semiconductors with no atom heavier than tellurium, r²SCAN's split-off energies were typically 5% under the measured ones (in Carrier and Wei, arXiv:cond-mat/0403409), while its gaps are usually too narrow, and its spin splittings have had only one test against measurement (Sakano et al., arXiv:1205.3005)."}, "notes": ["The bands, and so the gap, were made self-consistent with spin–orbit coupling, with no atom moved.", "The crystal has an inversion, which with time reversal keeps every level twofold, so no band's spins are split.", "The remaining notes are on the crystal's structure and ground state.", "The gap of a halide in r²SCAN is typically 25 to 35% too narrow, by our tests."], "values": {"r²SCAN_gap_without_the_coupling_eV": 6.42, "r²SCAN_gap_with_the_coupling_eV": 6.42, "valence_top_at": "Γ", "conduction_bottom_at": "Γ", "valence_spin_splitting_meV": 0, "valence_spin_splitting_coefficient_α_eV_Å": 0, "conduction_spin_splitting_meV": 0, "conduction_spin_splitting_coefficient_α_eV_Å": 0}, "structure": {"cell": {"a": 5.674, "c": 10.27}, "sites": [["Na", "2c", "1/3", "2/3", 0.25], ["Sr", "2b", 0, 0, 0], ["In", "2d", "2/3", "1/3", 0.25], ["F", "12i", 0.026, 0.3627, 0.6379]], "relaxed_in": "r²SCAN", "starting_structure": "a calculated one from the Alexandria database"}, "ground_state": {"method": "r²SCAN", "program": "dft", "energy_above_hull_meV_per_atom": 32, "magnetic_order": "none"}, "notes_on_the_results": {"notes": ["Without the coupling, neither edge is a threefold level that lies clear of the other bands, so no split-off energy is given."]}, "run_times": {"this_property": ["r²SCAN+SOC single point with band energies (18 atoms, 48 k-points, with a search for the band edges over many further k-points): 12 s on 16 vCPUs (Intel Xeon)."]}}